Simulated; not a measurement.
{"formula": "Ba2AuPaS5", "space_group": "Cmc2_1", "property": "electric field gradients and quadrupole couplings", "method": {"name": "r²SCAN+rVV10", "program": "dft", "known_error": "These runs use's own PAW data, which differ from the ground state's."}, "notes": ["The gradients are for atoms at rest. Vzz is the tensor's principal value of largest size. A coupling is the size of eQVzz/h, for the isotope's tabulated quadrupole moment Q (Stone, IAEA, INDC(NDS)-0833, 2021). A site's number counts its element's sites in the structure's order.", "Spin–orbit coupling is left out, which can move the gradients at and beside Au and Pa. In our tests it moved some heavy elements' by next to nothing, and Bi's in Bi₂Se₃ by over half.", "The remaining notes are on the crystal's structure and ground state.", "Few compounds of Pa have been made, so a missing competing phase is likelier than usual.", "The ground state's two gaps alone don't show whether spin–orbit coupling has inverted the bands.", "With spin–orbit coupling a gap in r²SCAN+rVV10 is usually too narrow, unless the bands are inverted, so it needn't be nearer the real one than the gap without."], "caution": "Some of these results are doubtful; see the notes after them.", "structure": {"cell": {"a": 4.146, "b": 17.834, "c": 12.664}, "sites": [["Ba", "4a", 0, 0.1116, 0], ["Ba", "4a", 0, 0.1175, 0.3675], ["Au", "4a", 0, 0.4467, 0.2522], ["Pa", "4a", 0, 0.1973, 0.6762], ["S", "4a", 0, 0.0549, 0.6429], ["S", "4a", 0, 0.2939, 0.0374], ["S", "4a", 0, 0.2988, 0.317], ["S", "4a", 0, 0.343, 0.6809], ["S", "4a", 0, 0.4982, 0.926]], "relaxed_in": "r²SCAN+rVV10", "starting_structure": "a calculated one from the Alexandria database"}, "values": {"sites": {"Ba1": {"Vzz_1e21_V_per_m2": 8.95, "asymmetry": 0.97, "isotope": "137Ba", "quadrupole_coupling_size_MHz": 51.1, "highest_NQR_line_MHz": 29.2}, "Ba2": {"Vzz_1e21_V_per_m2": 8.74, "asymmetry": 0.54, "isotope": "137Ba", "quadrupole_coupling_size_MHz": 49.9, "highest_NQR_line_MHz": 26.1}, "Au": {"Vzz_1e21_V_per_m2": 33.8, "asymmetry": 0.6, "Vzz_axis": "at 87° to its shortest bond (to S)", "isotope": "197Au", "quadrupole_coupling_size_MHz": 447, "highest_NQR_line_MHz": 236}, "Pa": {"Vzz_1e21_V_per_m2": null}, "S1": {"Vzz_1e21_V_per_m2": -8.15, "asymmetry": 0.54, "isotope": "33S", "quadrupole_coupling_size_MHz": 13.7, "highest_NQR_line_MHz": 7.16}, "S2": {"Vzz_1e21_V_per_m2": -2.3, "asymmetry": 0.36, "isotope": "33S", "quadrupole_coupling_size_MHz": 3.85, "highest_NQR_line_MHz": 1.97}, "S3": {"Vzz_1e21_V_per_m2": 1.92, "asymmetry": 0.43, "isotope": "33S", "quadrupole_coupling_size_MHz": 3.23, "highest_NQR_line_MHz": 1.66}, "S4": {"Vzz_1e21_V_per_m2": 1.29, "asymmetry": 0.14, "isotope": "33S", "quadrupole_coupling_size_MHz": 2.16, "highest_NQR_line_MHz": 1.08}, "S5": {"Vzz_1e21_V_per_m2": 11.2, "asymmetry": 0.19, "isotope": "33S", "quadrupole_coupling_size_MHz": 18.7, "highest_NQR_line_MHz": 9.43}}}, "ground_state": {"method": "r²SCAN+rVV10", "program": "dft", "energy_above_hull_meV_per_atom": 39, "magnetic_order": "none"}, "notes_on_the_results": {"notes": ["In 10²¹ V/m², Vzz comes out as +33.1 (asymmetry 0.66) at Pa. That isn't given as a value, since the f shell may be partly filled, and this calculation can't be relied on for which of its orbitals are filled.", "By Löwdin's projections in the DFT code, Au's d orbitals hold 9.66 electrons, and dxy + dx²−y² − (dxz + dyz)/2 − dz² is −0.01, with z along the axis of Vzz. These counts move charge from anions to cations, so they compare only between sites with like neighbours, and to about 0.03 electron. A positive imbalance makes Vzz more positive, but uneven p orbitals, which aren't counted, often outweigh it.", "The gradient at Au is less sure than the known error says. Those of linear gold(I) were 11 to 38% too small, and those of square-planar gold(III) up to 1.9 mm/s off, most of all where the measured one is near zero.", "Where the asymmetry is near 1, Vzz's sign and axis say little.", "The remaining notes are on the crystal's structure and ground state.", "At its size, the gap in r²SCAN+rVV10 is typically 20 to 40% too narrow, by our tests, and can be under half the real one."]}, "run_times": {"this_property": ["r²SCAN+rVV10 single point with electric field gradients (18 atoms, 120 k-points): 2.1 min on 4 vCPUs (Intel Xeon).", "r²SCAN+rVV10 single point (18 atoms, 120 k-points): 2.0 min on 16 vCPUs (Intel Xeon).", "Together these used 40 vCPU-minutes."]}}